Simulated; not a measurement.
{"material": "amorphous SiO₂/largely crystalline HfO₂ with an oxide layer of 50% B and 50% Bi", "family": "dipole layers between amorphous silica and largely crystalline hafnia", "design": {"dopant": "Bi", "codopant": "B", "share": 50}, "added_cations_1e14_per_cm2": {"B": 3.63, "Bi": 3.63}, "method": "Learned potentials made this structure. NEP89 quenched the two films, and PET-MAD relaxed them, and then, with every mass set to 25 u, melted the middle of the stack at 5000 K, held it at 3200 K for 4.5 ps, cooled it to 1400 K in 9 ps and then to 100 K, and relaxed it. r²SCAN at 500 eV (PAW, Γ point, dipole correction) then relaxed it for up to 12 steps, towards 0.12 eV/Å. Atoms tagged 0 stayed where the potentials put them, and those tagged 2 moved as one body. The undoped stacks' and crystalline oxides' values were calculated beforehand in the DFT code, with the same PAW files. A threshold shift is the vacuum step of a blank, which is the same stack with a layer of HfO₂, less this stack's.", "check_against_measurements": "This method missed its check: for six elements, differences between mean shifts were 0.32 V off, where 0.25 was allowed and predicting no change gives 0.44. That supports a large change's direction, and not its size. The other quantities are unchecked. No measured shift was compared for B. No measured shift was compared for Bi.", "limits": "There is no silicon channel, gate metal or fixed charge, and the layer was put at the interface by hand. The potentials have no explicit long-range electrostatics. PET-MAD's energies favour large dipoles more than r²SCAN's do, so it probably exaggerates differences between layers. The slab's free faces can set its gap. The melt's height is fixed by an assumed volume for each oxide, which the added thickness mostly repeats.", "note": "This is one small glass. Its step scatters from glass to glass by 0.6 to 1.2 V, depending on the layer, so only the mean of many is a prediction. A state's shares are as the DFT code divides it among the atoms, and another division would give other shares.", "zero_of_the_shifts": "The blank only adds HfO₂ to HfO₂, which should shift nothing, yet its vacuum step lies 0.26 ± 0.05 V from that of the stack with no layer, for an unknown cause. So the zero of these shifts is unsure by about that much, and those from the blank were mostly more negative than the measured ones.", "threshold_shift_of_all_cells_V": {"mean": -0.601, "standard_error": 0.066, "cells": 128, "mean_from_the_stack_with_no_layer": -0.336}, "r2SCAN": {"vacuum_step_hafnia_less_silica_eV": -1.198, "slab_gap_eV": 3.866, "highest_filled_state_shares": {"O": 0.94, "Si": 0.0, "Hf": 0.05, "B": 0.0, "Bi": 0.0}, "lowest_empty_state_shares": {"O": 0.41, "Si": 0.0, "Hf": 0.07, "B": 0.0, "Bi": 0.51}, "threshold_shift_V": -0.801, "largest_force_left_eV_per_angstrom": 0.095, "dopants": {"B": {"effective_coordination_number": 2.97, "oxygen_bond_angstrom": 1.364, "share_of_its_oxygens_on_Si": 0.75, "share_of_its_oxygens_on_Hf": 0.25}, "Bi": {"effective_coordination_number": 3.08, "oxygen_bond_angstrom": 2.117, "share_of_its_oxygens_on_Si": 0.25, "share_of_its_oxygens_on_Hf": 0.67}}, "Si_O_Si_bridges": 40, "oxygens_on_one_Si": 16, "O_O_bonds": 0}, "HSE06_on_that_structure": {"vacuum_step_hafnia_less_silica_eV": -1.256, "slab_gap_eV": 4.865}, "structure_from_the_learned_potentials": {"cell_angstrom": [10.5, 10.5, 29.0], "elements": "O O O O Si O O Si O O O Si O O Si O O Si O O O O O O O O O O Si O Si O Si O O Si O Si O O O O Si O Si O O Si O O Si Si Si O O Si O O O O O Si Si O Si Si O Si Si Si O O O O O O O O O O O Hf Hf O Hf Hf O O O O O O O O O O O O O Hf O Hf O Hf O O O Hf O O O O Hf O O O O O Hf O Hf O Hf Hf Hf Hf Hf Hf Hf Hf O O O Hf Hf O O Hf O O O Hf O Hf O O O B Bi O O O O B Bi O B Bi O Bi O O B O", "tags": "10111101010011110011001101001001100010001001010101010111000000010100100111211111222121211122212122222212121112221111221211211111212212222222111211111111111111111111", "positions_angstrom": [[1.396, 1.817, 9.923], [8.316, 8.392, 5.343], [5.518, 3.68, 11.158], [1.314, 10.48, 11.926], [1.102, 1.563, 11.524], [7.941, 3.34, 13.934], [6.318, 6.711, 5.164], [5.986, 2.164, 11.547], [1.421, 1.264, 5.418], [5.359, 1.06, 10.473], [6.534, 1.057, 5.843], [5.37, 5.598, 5.856], [5.959, 8.97, 10.073], [4.043, 5.028, 9.496], [8.992, 7.666, 10.698], [10.032, 1.902, 11.713], [9.181, 1.003, 5.484], [1.27, 0.757, 8.715], [6.838, 7.707, 14.272], [7.572, 2.216, 11.183], [0.269, 9.429, 5.619], [5.67, 9.144, 5.651], [7.716, 7.556, 11.676], [3.458, 7.554, 8.874], [2.613, 5.385, 7.459], [8.486, 5.672, 13.996], [7.86, 4.992, 8.02], [8.038, 2.604, 7.201], [4.707, 5.057, 10.98], [3.978, 0.631, 5.619], [2.709, 4.539, 6.075], [9.269, 6.279, 9.892], [6.171, 7.884, 11.285], [3.137, 3.019, 6.372], [5.168, 0.045, 7.916], [8.206, 8.943, 8.243], [0.907, 9.831, 9.456], [0.126, 0.5, 6.002], [1.202, 4.577, 5.483], [2.591, 0.856, 7.788], [1.989, 2.572, 12.404], [9.595, 8.329, 7.665], [6.825, 8.054, 5.926], [5.586, 6.423, 10.948], [2.78, 1.459, 6.287], [5.707, 1.84, 13.112], [8.992, 4.563, 5.681], [2.198, 5.625, 15.47], [10.44, 6.802, 5.69], [0.047, 10.257, 15.718], [10.389, 5.257, 6.163], [1.037, 9.196, 10.95], [3.793, 6.082, 8.3], [10.304, 8.26, 11.442], [9.383, 3.617, 9.764], [7.414, 6.387, 14.977], [3.939, 5.173, 5.187], [8.042, 10.459, 7.678], [7.034, 8.044, 7.554], [0.086, 0.824, 7.614], [4.993, 6.322, 7.257], [9.786, 8.22, 6.049], [7.77, 4.099, 6.671], [8.499, 8.916, 9.791], [9.235, 4.966, 8.89], [5.078, 10.259, 9.535], [6.305, 4.276, 6.012], [5.329, 0.082, 6.293], [8.961, 2.997, 11.213], [7.97, 1.132, 6.566], [10.423, 5.112, 7.798], [3.574, 9.728, 9.845], [6.152, 5.312, 15.071], [9.72, 3.501, 20.179], [5.712, 7.062, 23.782], [10.082, 7.095, 20.085], [4.438, 3.66, 20.22], [6.923, 3.358, 19.656], [3.799, 5.998, 15.172], [1.666, 3.34, 19.525], [8.475, 1.811, 22.019], [1.755, 8.808, 23.408], [4.341, 0.059, 22.309], [2.883, 10.165, 16.215], [9.588, 3.561, 22.308], [5.772, 5.212, 19.669], [5.753, 5.305, 21.826], [9.914, 5.221, 18.084], [4.943, 9.404, 17.88], [7.586, 5.662, 18.997], [8.154, 7.057, 23.834], [2.902, 0.058, 23.832], [3.226, 5.309, 22.02], [2.356, 5.726, 19.109], [0.461, 7.06, 23.78], [2.142, 8.796, 18.35], [5.712, 3.558, 23.783], [0.504, 8.807, 21.823], [2.902, 3.558, 23.836], [1.754, 5.308, 23.408], [8.153, 0.058, 23.832], [7.007, 8.807, 23.409], [1.451, 4.98, 14.18], [1.755, 1.806, 23.408], [1.86, 0.195, 19.936], [0.503, 5.309, 21.822], [7.419, 8.409, 18.807], [0.59, 9.011, 19.715], [4.91, 7.079, 20.118], [3.225, 1.81, 22.019], [8.477, 8.808, 22.019], [8.474, 5.31, 22.018], [8.816, 7.055, 18.19], [1.486, 1.253, 17.755], [2.248, 8.1, 10.848], [9.81, 0.002, 20.148], [8.153, 3.56, 23.836], [5.753, 1.8, 21.826], [1.259, 8.869, 16.522], [0.502, 1.8, 21.824], [8.437, 3.741, 18.399], [4.568, 0.031, 20.172], [7.005, 1.807, 23.41], [5.722, 8.823, 19.675], [3.18, 4.056, 18.286], [0.633, 5.16, 19.718], [0.452, 1.73, 19.6], [6.392, 2.96, 15.119], [4.34, 3.56, 22.312], [5.559, 1.884, 19.673], [2.902, 7.058, 23.833], [5.753, 8.806, 21.825], [7.461, 3.315, 16.723], [9.591, 0.059, 22.307], [7.005, 5.308, 23.41], [3.225, 8.808, 22.019], [0.462, 3.56, 23.778], [4.34, 7.06, 22.309], [5.712, 0.06, 23.782], [0.461, 0.059, 23.78], [4.085, 1.99, 18.266], [3.179, 0.132, 18.317], [4.535, 3.714, 15.178], [9.591, 7.059, 22.307], [4.897, 4.972, 17.959], [8.085, 6.815, 16.357], [2.157, 4.482, 16.621], [3.124, 8.434, 9.842], [4.082, 0.495, 14.539], [10.187, 8.566, 17.876], [5.413, 8.546, 12.568], [5.66, 1.17, 15.813], [6.802, 0.691, 18.701], [5.8, 8.484, 13.881], [6.758, 10.075, 16.945], [9.1, 4.326, 12.167], [8.498, 4.438, 13.404], [1.628, 4.691, 12.18], [9.632, 2.092, 17.973], [0.245, 1.754, 16.155], [1.505, 7.067, 15.788], [5.215, 9.265, 14.812], [4.755, 5.05, 15.163], [3.63, 5.174, 12.165]]}, "structure_after_r2SCAN": {"cell_angstrom": [10.5, 10.5, 29.0], "elements": "O O O O Si O O Si O O O Si O O Si O O Si O O O O O O O O O O Si O Si O Si O O Si O Si O O O O Si O Si O O Si O O Si Si Si O O Si O O O O O Si Si O Si Si O Si Si Si O O O O O O O O O O O Hf Hf O Hf Hf O O O O O O O O O O O O O Hf O Hf O Hf O O O Hf O O O O Hf O O O O O Hf O Hf O Hf Hf Hf Hf Hf Hf Hf Hf O O O Hf Hf O O Hf O O O Hf O Hf O O O B Bi O O O O B Bi O B Bi O Bi O O B O", "tags": "10111101010011110011001101001001100010001001010101010111000000010100100111211111222121211122212122222212121112221111221211211111212212222222111211111111111111111111", "positions_angstrom": [[1.401, 1.809, 9.925], [8.316, 8.392, 5.343], [5.583, 3.719, 11.091], [1.3, 10.456, 11.928], [1.081, 1.535, 11.515], [7.794, 3.252, 13.952], [6.318, 6.711, 5.164], [5.96, 2.174, 11.475], [1.421, 1.264, 5.418], [5.319, 1.09, 10.407], [6.534, 1.057, 5.843], [5.37, 5.598, 5.856], [5.98, 8.984, 9.999], [4.037, 5.024, 9.486], [8.966, 7.673, 10.701], [10.008, 1.859, 11.675], [9.181, 1.003, 5.484], [1.27, 0.757, 8.715], [6.439, 7.564, 14.125], [7.553, 2.154, 11.135], [0.269, 9.429, 5.619], [5.67, 9.144, 5.651], [7.672, 7.607, 11.662], [3.453, 7.553, 8.866], [2.613, 5.385, 7.459], [8.178, 5.613, 13.918], [7.86, 4.992, 8.02], [8.038, 2.604, 7.201], [4.715, 5.063, 10.96], [3.978, 0.631, 5.619], [2.709, 4.539, 6.075], [9.238, 6.281, 9.896], [6.133, 7.922, 11.238], [3.137, 3.019, 6.372], [5.168, 0.045, 7.916], [8.206, 8.943, 8.243], [0.904, 9.831, 9.456], [0.126, 0.5, 6.002], [1.202, 4.577, 5.483], [2.591, 0.856, 7.788], [1.961, 2.54, 12.399], [9.595, 8.329, 7.665], [6.825, 8.054, 5.926], [5.556, 6.45, 10.93], [2.78, 1.459, 6.287], [5.592, 1.863, 13.01], [8.992, 4.563, 5.681], [1.862, 5.569, 15.31], [10.44, 6.802, 5.69], [-0.38, 10.223, 15.571], [10.389, 5.257, 6.163], [1.02, 9.176, 10.942], [3.793, 6.082, 8.3], [10.293, 8.239, 11.445], [9.383, 3.624, 9.774], [7.034, 6.272, 14.852], [3.939, 5.173, 5.187], [8.042, 10.459, 7.678], [7.034, 8.044, 7.554], [0.086, 0.824, 7.614], [4.993, 6.322, 7.257], [9.786, 8.22, 6.049], [7.77, 4.099, 6.671], [8.521, 8.933, 9.786], [9.235, 4.966, 8.89], [5.066, 10.262, 9.518], [6.305, 4.276, 6.012], [5.329, 0.082, 6.293], [8.928, 2.958, 11.199], [7.97, 1.132, 6.566], [10.423, 5.112, 7.798], [3.57, 9.719, 9.848], [5.811, 5.155, 14.9], [9.247, 3.429, 20.018], [5.235, 6.997, 23.622], [9.604, 7.034, 19.932], [3.961, 3.593, 20.056], [6.449, 3.296, 19.512], [3.479, 5.894, 15.082], [1.214, 3.285, 19.41], [7.998, 1.746, 21.86], [1.278, 8.743, 23.248], [3.864, -0.006, 22.149], [2.44, 10.128, 16.04], [9.112, 3.496, 22.149], [5.291, 5.144, 19.506], [5.276, 5.24, 21.666], [9.447, 5.153, 17.935], [4.493, 9.334, 17.714], [7.109, 5.578, 18.842], [7.677, 6.992, 23.674], [2.425, -0.006, 23.673], [2.749, 5.244, 21.861], [1.866, 5.655, 18.9], [-0.016, 6.996, 23.62], [1.671, 8.77, 18.168], [5.235, 3.493, 23.624], [0.027, 8.742, 21.663], [2.426, 3.493, 23.676], [1.277, 5.243, 23.248], [7.676, -0.007, 23.672], [6.53, 8.742, 23.25], [1.196, 5.01, 13.937], [1.278, 1.741, 23.248], [1.392, 0.135, 19.775], [0.026, 5.244, 21.662], [6.947, 8.333, 18.692], [0.113, 8.958, 19.55], [4.42, 7.008, 19.963], [2.748, 1.745, 21.86], [8.0, 8.743, 21.859], [7.997, 5.245, 21.858], [8.35, 6.975, 18.078], [1.086, 1.266, 17.602], [2.235, 8.09, 10.836], [9.348, -0.059, 19.974], [7.676, 3.495, 23.676], [5.276, 1.736, 21.666], [0.802, 8.793, 16.357], [0.025, 1.735, 21.664], [7.974, 3.669, 18.262], [4.08, -0.036, 20.007], [6.528, 1.742, 23.25], [5.23, 8.742, 19.522], [2.71, 3.968, 18.118], [0.17, 5.091, 19.564], [0.004, 1.674, 19.442], [6.06, 2.847, 14.924], [3.863, 3.495, 22.152], [5.108, 1.817, 19.523], [2.426, 6.993, 23.674], [5.276, 8.741, 21.666], [7.017, 3.156, 16.611], [9.114, -0.006, 22.147], [6.528, 5.243, 23.25], [2.748, 8.744, 21.859], [-0.015, 3.496, 23.618], [3.864, 6.996, 22.15], [5.236, -0.005, 23.622], [-0.016, -0.006, 23.62], [3.664, 1.921, 18.098], [2.729, 0.085, 18.168], [4.175, 3.581, 15.025], [9.114, 6.994, 22.147], [4.41, 4.91, 17.802], [7.626, 6.734, 16.252], [1.722, 4.387, 16.417], [3.117, 8.43, 9.836], [3.686, 0.376, 14.442], [9.733, 8.478, 17.703], [5.262, 8.64, 12.412], [5.288, 1.059, 15.661], [6.363, 0.602, 18.599], [5.463, 8.42, 13.753], [6.35, 9.982, 16.85], [9.007, 4.247, 12.201], [8.316, 4.354, 13.398], [1.617, 4.63, 12.007], [9.203, 2.03, 17.807], [-0.175, 1.731, 15.999], [1.162, 7.006, 15.631], [4.78, 9.109, 14.684], [4.403, 4.913, 15.029], [3.623, 5.121, 12.139]]}, "run_times": ["melt and quench of 2 cells with the learned potential PET-MAD, 64 runs (164 atoms): 2,165 to 8,249 s each on 4 vCPUs (AMD EPYC, Intel Xeon).", "r²SCAN relaxation, 128 runs (164 atoms): 113 to 926 s each on 16 vCPUs (AMD EPYC, Intel Xeon).", "HSE06 single point, 4 runs (164 atoms): 850 to 1,168 s each on 16 vCPUs (Intel Xeon)."]}